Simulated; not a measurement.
{"formula": "CsLiSr2I6", "space_group": "R3", "property": "relaxed structure and formation energy", "method": {"name": "r²SCAN+rVV10", "program": "our DFT code"}, "notes": ["A learned potential took the relaxation's first steps, and DFT finished it. No distortion of lower symmetry was looked for, except any that an order of spins or orbitals brings, so the crystal may be unstable against one.", "The values with spin–orbit coupling rest on a further run, with no atom moved. All the others leave it out. In our tests on six compounds, our DFT code and VASP differed by 0.01 eV per atom on average in the coupling's effect on the formation energy.", "The hull is built from a list of measured and predicted phases of these elements, in the same method. Most of those were relaxed by a learned potential and then loosely by DFT, which in a few left the potential's cell as it was.", "A label such as Sr1 counts that element's sites, in the structure's order.", "The formation energy is relative to bcc Cs, bcc Li, fcc Sr (ferromagnetic in r²SCAN+rVV10, unlike the real metal; the moments lower that metal by about 8 meV per Sr atom) and solid I₂.", "Our list of phases has no other structure of this formula, so none was compared.", "The gap of a halide in r²SCAN+rVV10 is typically 25 to 35% too narrow, by our tests.", "With spin–orbit coupling a gap in r²SCAN+rVV10 is usually too narrow, so it needn't be nearer the real one than the gap without."], "structure": {"cell": {"a": 8.347, "c": 22.401}, "sites": [["Cs", "3a", 0, 0, 0], ["Li", "3a", 0, 0, 0.4551], ["Sr", "3a", 0, 0, 0.2709], ["Sr", "3a", 0, 0, 0.7912], ["I", "9b", -0.0134, 0.325, 0.8693], ["I", "9b", 0.0171, 0.5824, 0.0395]], "relaxed_in": "r²SCAN+rVV10", "before_relaxation": {"source": "a calculated one from the Alexandria database", "space_group": "R3", "cell": {"a": 8.523, "c": 22.874}, "sites": [["Cs", "3a", 0, 0, 0], ["Li", "3a", 0, 0, 0.452], ["Sr", "3a", 0, 0, 0.2727], ["Sr", "3a", 0, 0, 0.7928], ["I", "9b", 0.0001, 0.3259, 0.8708], ["I", "9b", 0.0216, 0.585, 0.0431]]}}, "values": {"formation_energy_eV_per_atom": -1.743, "energy_above_hull_meV_per_atom": 79, "cohesive_energy_eV_per_atom": 3.24, "band_gap_eV": 4.47, "gap_is_direct": false, "least_direct_gap_eV": 4.51, "density_g_per_cm3": 3.97, "volume_Å3_per_atom": 45.05, "magnetic_order": "none", "formation_energy_with_spin_orbit_eV_per_atom": -1.727, "band_gap_with_spin_orbit_eV": 4.21, "least_direct_gap_with_spin_orbit_eV": 4.22, "dimensions_of_bonding": 3, "is_polar": true, "nearest_neighbours_Å": {"Li–I": 3.0, "Sr–I": 3.23, "Cs–I": 3.67}, "neighbours": {"Cs": "6 I (3 at 3.67 and 3 at 4.03 Å) [CsI₆ octahedron, angles 73 to 114°]", "Li": "6 I (3 at 3.00 and 3 at 3.26 Å) [LiI₆ octahedron, angles 82 to 101°]", "Sr1": "6 I (3 at 3.25 and 3 at 3.29 Å) [SrI₆ octahedron, angles 77 to 100°]", "Sr2": "6 I (3 at 3.23 and 3 at 3.28 Å) [SrI₆ octahedron, angles 79 to 100°]", "I1": "2 Sr at 3.25 and 3.28 Å, 1 Li at 3.26 Å and 1 Cs at 4.03 Å", "I2": "1 Li at 3.00 Å, 2 Sr at 3.23 and 3.29 Å and 1 Cs at 3.67 Å"}, "lowest_mixture_of_other_formulas": [{"formula": "CsSr2I5", "space_group": "P2_1/c", "share_of_atoms": 0.8, "formation_energy_eV_per_atom": -1.937, "structure_is_from": "the Materials Project"}, {"formula": "LiI", "space_group": "Fm-3m", "share_of_atoms": 0.2, "formation_energy_eV_per_atom": -1.365, "structure_is_from": "the Materials Project"}], "energy_above_that_mixture_meV_per_atom": 79}, "notes_on_the_results": {"notes": ["Through its 6 I, Li shares a face with 1 Sr, edges with 3 Sr, and corners with 3 Sr. Through its 6 I, Sr1 shares a face with 1 Li, and corners with 3 Li and 6 Sr (Sr–I–Sr 126 to 157°). Through its 6 I, Sr2 shares edges with 3 Li, and corners with 6 Sr (Sr–I–Sr 126 to 157°). That count leaves out Cs.", "No moments survive from a start with parallel spins.", "The band gap is indirect, from a point near k = (0, 0, 0.6) to Γ. At their nearest, the two edges' k-points lie 0.17 Å⁻¹ apart. The least direct gap lies at Γ. Here k is in the reciprocal axes of the conventional cell."], "on_the_method": {"known_error": "On compounds with a large volume per atom in our tests, it missed measured formation enthalpies by 0.06 eV per atom and volumes by 1.7% on average. Its competing phases and elements may have used any of our builds. Put on one zero, their energies agreed within 0.13 meV per atom in nine of ten, but about one magnetic run in fifty ended in another state."}}, "run_times": {"relaxation_and_ground_state": ["The learned potential PET-MAD, first guess at the structure, which DFT may not use (10 atoms): 11 s on 4 vCPUs (AMD EPYC).", "Our DFT code, r²SCAN+rVV10 single point, 2 runs (10 atoms): 11 s (16 k-points) and 23 s (25 k-points, spin-polarised) on 4 vCPUs (Intel Xeon).", "Our DFT code, r²SCAN+rVV10 relaxation, 2 runs (10 atoms): 7 s (98 k-points, 2 steps) and 9 s (25 k-points, 6 steps) on 16 vCPUs.", "Our DFT code, r²SCAN+rVV10 single point with band energies (10 atoms, 25 k-points, bands at 44 k-points): 11 s on 16 vCPUs (Intel Xeon).", "Our DFT code, r²SCAN+rVV10 single point with band energies (10 atoms, 25 k-points, bands at 25 k-points): 31 s on 4 vCPUs (Intel Xeon).", "Our DFT code, r²SCAN+rVV10+SOC single point with band energies, 2 runs (10 atoms, 16 k-points): 17 s (with a search for the band edges over many further k-points) and 19 s (bands at 9 k-points) on 16 vCPUs (Intel Xeon).", "Together these used 22 vCPU-minutes."]}}